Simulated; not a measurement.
{"formula": "MnBi", "space_group": "P6_3/mmc", "property": "Bader charges", "method": {"name": "r²SCAN, with Bader's analysis of the density", "program": "our DFT code", "known_error": "In our tests on over 100 crystals, our DFT code's and VASP's mean charges of an element differed by 0.01 e in the median, and by about 0.3 e at most, in perchlorates, where our DFT code's match a calculation with all the electrons."}, "notes": ["A Bader charge is not an oxidation state: in a salt it's usually smaller, and in an alloy it also counts how the atoms share the space.", "Our own script averages the atoms' charges, and gives any maximum of the density on a bond between two like atoms of a non-metal or metalloid to those atoms.", "Electrons between the atoms, as in an electride, count as an atom's unless the density has a maximum there.", "The values leave out spin–orbit coupling.", "The remaining notes are on the crystal's structure and ground state.", "r²SCAN can give a metal moments that are too large, or that the real one lacks, and can choose the wrong order.", "r²SCAN's large moments on Mn made several metals' volumes over 5% too large in our tests."], "structure": {"cell": {"a": 4.305, "c": 6.062}, "sites": [["Mn", "2a", 0, 0, 0], ["Bi", "2c", "1/3", "2/3", 0.25]], "relaxed_in": "r²SCAN", "starting_structure": "a measured one from the Crystallography Open Database"}, "values": {"mean_charges_e": {"Mn": 0.61, "Bi": -0.61}, "mean_basin_volumes_Å3": {"Mn": 15.2, "Bi": 33.5}}, "ground_state": {"method": "r²SCAN", "program": "our DFT code", "energy_above_hull_meV_per_atom": 0, "magnetic_order": "ferromagnetic"}, "run_times": {"this_property": ["Our DFT code, r²SCAN single point with Bader charges (4 atoms, 2,816 k-points, spin-polarised): 43 s on 4 vCPUs (AMD EPYC)."]}}